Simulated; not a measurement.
{"formula": "Sc2Pt4InAl", "space_group": "P-3m1", "property": "orbital make-up of the electronic states", "method": {"name": "r²SCAN, with Löwdin's projections of the states", "program": "our DFT code", "known_error": "In our tests on 61 crystals, our DFT code and VASP agreed within 0.05 eV on a centre and 1 point on a share nine times in ten, but another choice of orbitals often changes a share by 10 to 60% of itself, and typically moves a centre by 0.1 eV, or by 0.3 for an early metal's d and 0.7 for a metal's p."}, "notes": ["Our DFT code projects the states on free atoms' orbitals, made orthogonal by Löwdin's method, and our own script averages over energy, so counts and shares are approximate.", "A shell's centre is the mean energy of the middle 80% of its filled states, over all its element's atoms, and its marks are the means around their 10% and 90% points. Its count includes its share of the bonds, so a formally empty shell has one too.", "Energies are from the Fermi level, and states are counted down to −12 eV, or −17 for Sc 3d, In 5s, In 5p and Al 3p. A shell may have gaps between its marks, so its centre is a mean and needn't be a level. Weight in a distant band can pull a mark far out, and the centre too.", "Densities of states are of both spins, and are converged to about 5%, except beside narrow peaks and in dips. Those at the Fermi level are averaged over about 0.1 eV, so beside a steep edge they take in its tail.", "The rest of the states lies in shells that aren't named, such as most elements' outer s, or in no orbital, as between the atoms. Most metals' empty p shells aren't projected on, so their neighbours' counts and shares take in part of that weight.", "The d shell of Sc is wide enough to take in part of the neighbours' states, so its weight in the filled states and at the Fermi level can be too high.", "These states are calculated without spin–orbit coupling, which would split In 5p and Pt 5d."], "structure": {"cell": {"a": 4.347, "c": 8.746}, "sites": [["Sc", "2d", "1/3", "2/3", 0.2554], ["Pt", "2d", "1/3", "2/3", 0.5835], ["Pt", "2d", "1/3", "2/3", 0.8983], ["In", "1a", 0, 0, 0], ["Al", "1b", 0, 0, 0.5]], "relaxed_in": "r²SCAN", "starting_structure": "a calculated one from the Open Quantum Materials Database"}, "values": {"filled_shells": {"Sc 3d": {"electrons_per_atom": 1.7, "centre_eV": -2.54, "lower_mark_eV": -5.7, "upper_mark_eV": -0.3}, "Pt 5d": {"electrons_per_atom": 9.0, "centre_eV": -3.56, "lower_mark_eV": -5.3, "upper_mark_eV": -1.7}, "In 5s": {"electrons_per_atom": 1.2, "centre_eV": -6.37, "lower_mark_eV": -8.7, "upper_mark_eV": -1.3}, "In 5p": {"electrons_per_atom": 2.2, "centre_eV": -3.77, "lower_mark_eV": -6.5, "upper_mark_eV": -0.5}, "Al 3p": {"electrons_per_atom": 2.2, "centre_eV": -3.67, "lower_mark_eV": -6.6, "upper_mark_eV": -0.4}}, "states_at_the_fermi_level_per_eV_per_atom": 0.59, "mean_states_per_eV_per_atom_in_ranges_from_the_fermi_level": {"−1.5 to 0 eV": 0.5, "−0.3 to 0 eV": 0.47, "0 to 0.3 eV": 0.62, "0 to 1.5 eV": 0.4}, "shares_at_the_fermi_level_percent": {"Sc 3d": 31, "Pt 5d": 19, "In 5p": 17, "Al 3p": 16, "In 5s": 1, "the rest": 16}, "states_at_the_fermi_level_per_eV_per_atom_of_its_element": {"Sc 3d": 0.73, "Pt 5d": 0.22, "In 5s": 0.042, "In 5p": 0.81, "Al 3p": 0.77}}, "ground_state": {"method": "r²SCAN", "program": "our DFT code", "energy_above_hull_meV_per_atom": 45, "magnetic_order": "none"}, "notes_on_the_results": {"notes": ["Within 1.5 eV of the Fermi level the density of states, per eV and atom and averaged over about 0.1 eV, is highest (0.97) at the lower end of that range. Within 1.5 eV of the Fermi level it is lowest (0.19) at +0.95 eV."]}, "run_times": {"this_property": ["Our DFT code, r²SCAN single point with density of states (8 atoms, 400 k-points, 2,312-point k-mesh for the density of states): 15 s on 16 vCPUs (AMD EPYC)."]}}